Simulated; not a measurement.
{"formula": "Cu2GeS3", "space_group": "Cc", "property": "sound speeds, the Debye temperature, and rough estimates of the thermal conductivity", "method": {"name": "Christoffel's equation for sound, starting from the crystal as relaxed in revTPSS", "program": "VASP 6.6.1", "run_in": "revTPSS", "by_quantity": ["Debye temperature, longitudinal speed of sound, transverse speed of sound: revTPSS, from the elastic constants"], "in_general": "The elastic constants, from strained cells in the ground state's own method, give the speeds and the Debye temperature. Cahill's model gives the conductivity of a glass, and Slack's formula a rough one for the crystal, with no scattering calculated and the anharmonicity guessed from Poisson's ratio. In our test on 51 measured crystals, with r²SCAN's elastic constants, Slack's was typically off by a factor of 2.6, either way. The ground state's own program gives the stresses. Our own scripts fit the elastic constants to them, and apply the published formulas."}, "structure": {"cell": {"a": 6.427, "b": 11.233, "c": 6.458, "beta": 108.99}, "sites": [["Cu", "4a", 0, 0.0849, 0], ["Cu", "4a", 0.007, 0.2543, 0.5018], ["Ge", "4a", 0.0236, 0.4121, 0.0218], ["S", "4a", 0.3811, 0.0818, 0.1355], ["S", "4a", 0.3833, 0.2483, 0.6295], ["S", "4a", 0.3894, 0.4148, 0.1258]], "relaxed_in": "revTPSS", "starting_structure": "a calculated one from the Materials Project"}, "values": {"longitudinal_sound_speed_of_a_polycrystal_in_km/s": 5.15, "shear_sound_speed_of_a_polycrystal_in_km/s": 2.63, "Debye_mean_of_the_sound_speeds_in_km/s": 2.91, "highest_sound_speed_in_any_direction_in_km/s": 5.54, "lowest_sound_speed_in_any_direction_in_km/s": 2.06, "acoustic_impedance_of_a_polycrystal_in_MRayl": 22.9, "Debye_temperature_from_the_elastic_constants_in_K": 329, "least_lattice_thermal_conductivity_at_300_K_by_Cahill's_model_in_W/(m_K)": 0.76, "lattice_thermal_conductivity_at_300_K_by_Slack's_formula_in_W/(m_K)": 2.4}, "notes_on_the_results": {"notes": ["Sound, from the elastic constants by VASP's revTPSS: in a polycrystal 5.15 km/s lengthwise and 2.63 in shear, from a bulk modulus of 77.1 GPa, a shear modulus of 30.8 GPa and a density of 4.46 g/cm³. Its acoustic impedance is 22.9 MRayl.", "The three waves' speeds in km/s are 5.41, 2.80 and 2.36 along a; 5.46, 3.05 and 2.06 along b; 5.21, 2.71 and 2.37 along c. Over all directions they range from 2.06 to 5.54.", "Debye temperature: 329 K, from a mean speed of 2.91 km/s, which is over the single crystal's directions and weights the slowest waves most.", "Cahill's model gives 0.76 W/(m K) at 300 K for the conductivity that its lattice would have as a glass, which is roughly the least that it could have.", "Slack's formula gives 2.4 W/(m K) at 300 K, for 12 atoms in the primitive cell and a Grüneisen parameter of 1.93, which is only guessed from Poisson's ratio, 0.32. No scattering of phonons was calculated."]}, "run_times": {"this_calculation": ["The learned potential PET-OMat, finite-difference Hessian to precondition DFT's relaxation, 8 runs (12 atoms): 14 to 15 s each on 4 vCPUs (AMD EPYC), summing to 1.9 min.", "VASP, revTPSS relaxation in a fixed cell for the elastic constants, 8 runs (12 atoms, 9×9×9 k-mesh, 3 steps): 11 to 38 min each on 32 vCPUs, summing to 2.9 h.", "Together these used 93 vCPU-hours."]}}